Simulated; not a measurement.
{"formula": "LiCdIn2Br5", "space_group": "Cmc2_1", "property": "electric field gradients and quadrupole couplings", "method": {"name": "r²SCAN+rVV10", "program": "dft", "known_error": "In our tests on 74 crystals, 83 quadrupole couplings of various elements lay typically 10% from the measured ones, and within 25% four times in five, though small ones can be far off."}, "notes": ["The gradients are for atoms at rest. Vzz is the tensor's principal value of largest size. A coupling is the size of eQVzz/h, for the isotope's tabulated quadrupole moment Q (Stone, IAEA, INDC(NDS)-0833, 2021). A site's number counts its element's sites in the structure's order.", "Spin–orbit coupling is left out, which can move the gradients at and beside In. In our tests it moved some heavy elements' by next to nothing, and Bi's in Bi₂Se₃ by over half.", "The remaining notes are on the crystal's structure and ground state.", "The gap of a halide in r²SCAN+rVV10 is typically 25 to 35% too narrow, by our tests."], "caution": "Some of these results are doubtful; see the notes after them.", "structure": {"cell": {"a": 4.147, "b": 18.536, "c": 13.666}, "sites": [["Li", "4a", 0, 0.0544, 0], ["Cd", "4a", 0, 0.294, 0.4196], ["In", "4a", 0, 0.3707, 0.1261], ["In", "4a", 0, 0.3955, 0.7624], ["Br", "4a", 0, 0.0059, 0.6602], ["Br", "4a", 0, 0.1458, 0.4375], ["Br", "4a", 0, 0.1885, 0.0582], ["Br", "4a", 0, 0.2144, 0.7837], ["Br", "4a", 0, 0.4463, 0.3987]], "relaxed_in": "r²SCAN+rVV10", "starting_structure": "a calculated one from the Alexandria database"}, "values": {"sites": {"Li": {"Vzz_1e21_V_per_m2": 0.082, "asymmetry": 0.37, "isotope": "7Li", "quadrupole_coupling_size_MHz": 0.079, "highest_NQR_line_MHz": 0.04}, "Cd": {"Vzz_1e21_V_per_m2": 2.05, "asymmetry": 0.13}, "In1": {"Vzz_1e21_V_per_m2": 2.98, "asymmetry": 0.08, "isotope": "115In", "quadrupole_coupling_size_MHz": 55.7, "highest_NQR_line_MHz": 9.27}, "In2": {"Vzz_1e21_V_per_m2": 3.52, "asymmetry": 0.91, "isotope": "115In", "quadrupole_coupling_size_MHz": 65.7, "highest_NQR_line_MHz": 10.2}, "Br1": {"Vzz_1e21_V_per_m2": -5.57, "asymmetry": 0.57, "Vzz_axis": "towards a neighbouring Li", "isotope": "79Br", "quadrupole_coupling_size_MHz": 41.6, "highest_NQR_line_MHz": 21.9}, "Br2": {"Vzz_1e21_V_per_m2": 9.95, "asymmetry": 0.55, "Vzz_axis": "towards a neighbouring Cd", "isotope": "79Br", "quadrupole_coupling_size_MHz": 74.2, "highest_NQR_line_MHz": 38.9}, "Br3": {"Vzz_1e21_V_per_m2": -10.3, "asymmetry": 0.72, "Vzz_axis": "towards a neighbouring Li", "isotope": "79Br", "quadrupole_coupling_size_MHz": 76.8, "highest_NQR_line_MHz": 41.6}, "Br4": {"Vzz_1e21_V_per_m2": -14.8, "asymmetry": 0.59, "Vzz_axis": "along b", "isotope": "79Br", "quadrupole_coupling_size_MHz": 111, "highest_NQR_line_MHz": 58.5}, "Br5": {"Vzz_1e21_V_per_m2": 13.0, "asymmetry": 0.23, "Vzz_axis": "at 85° to its shortest bond (to Li)", "isotope": "79Br", "quadrupole_coupling_size_MHz": 97.1, "highest_NQR_line_MHz": 49.0}}}, "ground_state": {"method": "r²SCAN+rVV10", "program": "dft", "energy_above_hull_meV_per_atom": 25, "magnetic_order": "none"}, "notes_on_the_results": {"notes": ["By Löwdin's projections, Br3's p orbital along the axis of Vzz holds 1.89 electrons, and the two across it 1.84 each on average; Br4's p orbital along the axis of Vzz holds 1.88 electrons, and the two across it 1.82 each on average; Br5's p orbital along the axis of Vzz holds 1.82 electrons, and the two across it 1.91 each on average. These counts move charge from anions to cations, so they compare only between sites with like neighbours, and to about 0.03 electron. In our tests an imbalance of under 0.2 electron followed the gradient poorly.", "Where the asymmetry is near 1, Vzz's sign and axis say little."]}, "run_times": {"this_property": ["r²SCAN+rVV10 single point with electric field gradients (18 atoms, 80 k-points): 29 s on 16 vCPUs (Intel Xeon).", "r²SCAN+rVV10 single point (18 atoms, 80 k-points): 28 s on 16 vCPUs (Intel Xeon).", "Together these used 15 vCPU-minutes."]}}